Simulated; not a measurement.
{"film": "amorphous In–Si–Zn oxide (In:Si:Zn = 3:1:2)", "defect": "an oxygen vacancy", "series": "Oxygen vacancies in amorphous In–Si–Zn oxide (In:Si:Zn = 3:1:2), from site to site", "method": "Plane-wave PAW DFT in our DFT code, at the one k-point (¼, ¼, ¼) and at the film's own fixed lattice. r²SCAN found the structures, with the middle of a smooth cutoff at 330 eV in the searches and then at 540 eV. HSE06, DD-PBE0 and HISS are single points at those structures, at 510 eV. DD-PBE0 has 1/ε∞ = 0.282 of exact exchange, by the film's calculated ε∞, and HISS is a double range-separated hybrid. An even number of electrons was relaxed without spin, and then tested for a lower magnetic state in r²SCAN, but in the hybrids only at saddles with a narrow gap. \"HSE06, relaxed\" is no single point, but has each structure converged again in HSE06. At each charge DFT relaxed starting structures about the site, and for a full shell that stayed there a learned potential proposed more. The lowest form at the site was taken, which needn't be the lowest in the cell. Where hops were searched, it then settled, step by step, into any lower minimum that it reaches with its electrons kept, either over less than 0.2 eV or, if that minimum is no hop away, by a way no higher than its lowest hop. Values are for the settled form unless they say otherwise. A vacancy lies at that O site of the perfect film which is left over when all O are matched to those by the least movement, so it can move while trapped electrons stay on some of the same metals. An ionised one often settles at another site, and its main level then includes that move. Annealing, which wasn't done, would let an ionised one find lower sites and the glass close up further about it, and so raise its levels. Where no other start held two electrons, some moved metals or an O by 1 to 3 Å to make room for them, and how fast such a form arises is unknown. A formation energy has the Fermi level at the conduction edge, counts O from ½O₂ and H from ½H₂ at rest, and has Kumagai and Oba's correction for a charge's images. A level (q/q′) is the Fermi level at which those charges tie. Levels are counted from the same method's conduction edge in the perfect cell, with its atoms at rest, so a negative one is in the gap and a positive one in the band. That edge is at Γ, from a 2×2×2 mesh. Electrons that spread over more than a quarter of the atoms are the band's, and give no value. Atoms' shares and charges, lengths and harmonic wavenumbers are r²SCAN's. A free energy adds the ideal gas and three modes for each atom that comes or goes, and no other change in the film's vibrations or edges. To see whether the glass itself had relaxed, each full shell's form was undone, with any missing O put back in the best of up to 25 holes. A form one hop away wasn't, and may include such a gain. It's the end of one of the lowest few hops, and others may end lower. A metal counts as bonded to O and to H within 2.65 and 2.45 Å for In, 2.15 and 1.95 Å for Si and 2.5 and 2.25 Å for Zn. A bond to O is broken or made if it passes that by 0.15 Å on both sides. Coordinates are in Å from the O, the vacant site, the H or the middle of two H.", "film's_making": "The film is modelled by 6 cubic and periodic cells of 145 atoms, with no surface and no hydrogen of their own. They're fully oxidised (In at +3, Si at +4, Zn at +2), so no cation dopes them, and they have no carriers. A learned potential cooled each from a melt, at 30 K/ps from 1,900 to 700 K, at no pressure. Its cations began mixed at random, and cells so small can't show whether they would separate. r²SCAN relaxed the cells to zero pressure, though a cube keeps a shear stress, mostly of 1 to 2 GPa, and aged them: it put a vacancy (neutral, and +2) or a proton at each O, or a hydride beside each metal atom, relaxed, undid that and relaxed again, and kept forms that were over 0.04 eV lower with no O–O or metal–metal bond. A wider search can still find lower ones. A sputtered or ALD film isn't made so, and its structure may differ.", "known_errors": "A random sample of defects was repeated, across some tens of amorphous oxides of In or Sn with various other cations. At the same structures, 34 r²SCAN levels differed in VASP by 0.03 eV, and 70 formation energies by 0.05 (root mean squares; 2 and 4% of the gap). From each method's conduction edge, 136 levels lay on average 0.53 eV higher in r²SCAN than in the RPA with G₀W₀'s edge, and 0.38 higher in HSE06 (20 and 14% of G₀W₀'s gap). DD-PBE0's and HISS's differed from the RPA's by 2 and 4% of it (root mean squares), though their gaps are 19 and 23% wider. None of those was a one-electron level, or that of a hydroxyl's own search. The following tests are of the same methods in amorphous In–Ga–Zn oxides, and not in this film. At 34 sites r²SCAN's search was repeated with twice the effort and another seed. Of their 60 forms, 49 kept their energy within 0.05 eV. Seven came out lower, by up to 0.4 eV (about 30% of r²SCAN's gap), and four higher, by up to 0.75. Forms in five compositions were relaxed again in cells eight times as large, in r²SCAN at the lower cutoff and with no new search. Some bare vacancies then gave their electrons to the band, and fell by 0.4 to 1.5 eV (30% of r²SCAN's gap or more), so the small cell can hold forms that a film wouldn't. They were all three neutral ones whose filled level lay within 0.3 eV of the conduction edge, three of 13 from there to 0.7, and seven of nine at +1 within 0.6, but none of 13 deeper forms. With electrons kept at the defect, 39 levels moved by 0.05 eV (root mean square; 4% of that gap), and 81 formation energies by 0.06, but 20 others, in which more than five atoms move over 0.5 Å, by 0.18 (15%). Where the ionised vacancy barely stays at its site, how far it settles depends on the search. ", "lab_check": "Nothing that this method gives for defects in this film has been checked against measurements. Against six measured amorphous oxides with Sn or Mg, HSE06's gaps were on average 31% too narrow, and HISS's and DD-PBE0's 12 and 15% off (root mean squares). What follows is of the same method in oxides of In, Ga and Zn alone. We found no measured thermodynamic level or formation energy of this defect in an amorphous film, so those and their trends with composition are unchecked. In crystalline ZnO, each method makes the vacancy deep, with no stable +1 charge, as is observed. Its filled level's depth there was 32% (1.0 eV) less than its absorption peak's energy in HSE06, which misses our bar of 0.8 eV, and 9 to 11% less in DD-PBE0 and HISS. With no bar set, 53 neutral vacancies' filled levels in amorphous InGaZnO₄ were compared with the mean optical depths of states in two sorts of transistor, which were put down to vacancies only by comparison with DFT. On average HSE06's were 17 and 31% too shallow, DD-PBE0's 36 and 13% too deep, and HISS's within 15%. HSE06's gap of amorphous InGaZnO₄ is 21% under measured ones, and DD-PBE0's and HISS's are 8 to 9% over.", "cell": {"atoms": "In30 Si10 Zn20 O85", "side_Å": 12.18, "film's_density_g/cm³": 5.81}, "site": "cell 6, site 124 (InSiZn), an O that was chosen at random, apart from its cell's others", "that_O_in_the_perfect_film": {"its_metals_(and_how_many_O_each_has)": "Si at 1.66 Å (4 O), Zn at 2.07 Å (4 O), In at 2.19 Å (5 O)", "Bader_charge_e": -1.51, "electron's_potential_energy_over_the_mean_at_O_eV": -0.46, "atoms_within_3.5_Å_xyz": "O 0.00 0.00 0.00; Si 1.64 0.22 -0.11; Zn -0.66 1.17 1.58; In -0.79 0.32 -2.01; O 1.74 1.61 -1.00; O 2.28 -1.05 -0.87; O 2.31 0.51 1.34; O -1.65 2.16 -1.15; O -0.63 -2.65 -1.21; Zn 0.15 2.97 -0.60; O -0.72 -0.15 3.04; In -2.14 -2.29 0.08; O 0.42 2.82 1.32; O -2.43 -0.96 -2.08; Zn 0.18 -1.92 2.79; O -2.61 1.39 1.70; In 1.37 -3.06 -0.92; O 1.07 -0.38 -3.30"}, "cell's_gap_eV": {"r²SCAN": 1.38, "HSE06": 2.5, "DD-PBE0": 3.51, "HISS": 3.37, "HSE06, relaxed": 2.57}, "calculated_static_permittivity_in_the_correction": 13.3, "charges": [{"charge": "+2", "starting_structures": "28, of which 7 went to another place or bonding", "film's_change": {"furthest_move": "O by 1.33 Å", "move_over_0.5_Å": "9 O, 2 Zn and 1 Si", "bonds_broken": "3 In–O and 3 Zn–O", "bonds_made": "4 In–O, 1 Si–O and 3 Zn–O"}, "atoms_within_3.5_Å_xyz": "O -0.96 1.49 -0.51; In -0.56 0.05 -1.95; Zn -0.72 1.27 1.48; O -0.95 -0.65 1.84; O -0.56 -2.06 -1.29; O 2.28 -0.91 -0.76; In -1.94 -2.00 0.29; O 2.09 1.69 -0.79; Si 2.82 0.42 -0.04; Zn 0.44 2.87 -0.55; O -2.63 -0.39 -1.45; O 2.63 0.57 1.53; Zn 0.36 -2.02 2.42; O 0.60 2.77 1.43; Zn -3.04 1.09 -0.21; In 1.33 -3.04 -0.95", "formation_energy_eV": {"r²SCAN": 3.97, "HSE06": 4.21, "DD-PBE0": 5.11, "HISS": 5.25, "HSE06, relaxed": 4.24}, "of_which_the_images'_correction_in_r²SCAN_eV": 0.34, "a_lower_form_one_hop_away": {"hop": "the vacancy moves", "barrier_in_r²SCAN_eV": 1.02, "formation_energy_eV": {"r²SCAN": 3.15, "HSE06": 3.3, "DD-PBE0": 4.18, "HISS": 4.26, "HSE06, relaxed": 3.35}}}, {"charge": "+1", "starting_structures": "7, of which 4 gave electrons to the conduction band", "trapped_electrons": {"of_the_highest_filled_level": "Si with 3 O has 22% (and gains 0.49 e), In with 4 O has 15% (and gains 0.24 e)", "closest_of_those_metals": "Si–In at 3.10 Å, against 3.09 in the perfect film"}, "film's_change": {"furthest_move": "O by 1.23 Å", "move_over_0.5_Å": "1 O and 1 In", "bonds_broken": "2 In–O and 2 Zn–O", "bonds_made": "3 In–O and 2 Zn–O"}, "trapped_electrons'_Kohn–Sham_level_eV": {"r²SCAN": -0.87, "HSE06": -1.46, "DD-PBE0": -2.38, "HISS": -2.06, "HSE06, relaxed": -1.49}, "formation_energy_eV": {"r²SCAN": 5.45, "HSE06": 5.58, "DD-PBE0": 6.08, "HISS": 6.38, "HSE06, relaxed": 5.62}, "of_which_the_images'_correction_in_r²SCAN_eV": 0.11}, {"charge": "0", "starting_structures": "38, of which 8 gave electrons to the conduction band", "trapped_electrons": {"of_the_highest_filled_level": "In with 3 O has 25% (and gains 0.80 e), Zn with 3 O has 12% (and gains 0.28 e)", "closest_of_those_metals": "In–Zn at 2.72 Å, against 3.69 in the perfect film"}, "film's_change": {"furthest_move": "O by 1.39 Å", "move_over_0.5_Å": "12 O, 4 Zn, 1 Si and 3 In", "bonds_broken": "4 In–O and 7 Zn–O", "bonds_made": "3 In–O, 1 Si–O and 6 Zn–O"}, "atoms_within_3.5_Å_xyz": "Zn -0.74 0.97 1.10; In -0.97 0.43 -1.56; O -0.76 -0.82 1.87; Zn 1.07 -1.41 1.98; O -0.50 -2.35 -1.16; In -1.70 -2.21 0.49; O 2.49 -0.94 -1.07; O 2.27 1.68 -0.49; O 2.48 0.10 1.46; Si 2.94 0.25 -0.08; O 0.30 2.68 1.30; Zn -0.32 3.07 -0.47; O -2.60 1.33 1.69; O -2.10 2.42 -1.21; O -2.65 -0.92 -2.08", "trapped_electrons'_Kohn–Sham_level_eV": {"r²SCAN": -0.56, "HSE06": -1.12, "DD-PBE0": -2.0, "HISS": -1.59, "HSE06, relaxed": -1.22}, "formation_energy_eV": {"r²SCAN": 4.34, "HSE06": 4.02, "DD-PBE0": 4.06, "HISS": 4.25, "HSE06, relaxed": 4.02}, "a_lower_form_one_hop_away": {"hop": "the vacancy moves", "barrier_in_r²SCAN_eV": 1.04, "formation_energy_eV": {"r²SCAN": 3.61, "HSE06": 3.61, "DD-PBE0": 3.75, "HISS": 4.24, "HSE06, relaxed": 3.59}}}], "level_(+2/0)_from_the_conduction_edge_eV": {"r²SCAN": 0.18, "HSE06": -0.09, "DD-PBE0": -0.52, "HISS": -0.5, "HSE06, relaxed": -0.11}, "that_level_with_the_lower_forms_one_hop_away_eV": {"r²SCAN": 0.23, "HSE06": 0.16, "DD-PBE0": -0.21, "HISS": -0.01, "HSE06, relaxed": 0.12}, "stable_charge_at_the_conduction_edge,_before_any_hop": {"r²SCAN": "+2", "HSE06": "0", "DD-PBE0": "0", "HISS": "0", "HSE06, relaxed": "0"}, "those_methods_agree_on_it": false, "notes": ["At charge +2, the film doesn't go back once the defect is undone, but in r²SCAN stays 0.50 eV over where it began.", "At charge +1, the form given is a separate and much higher structure, and not the lowest charge's form with one electron fewer, so no level is taken from it.", "At charge 0, the film doesn't go back once the defect is undone, but in r²SCAN stays 0.06 eV over where it began.", "In HSE06 and relaxed HSE06, the other charge is the stable one after that hop."], "note_on_the_runs": "A run of rough relaxations has up to four, with the time of all and the steps of the longest.", "run_times": ["rough r²SCAN relaxations of a search, in our DFT code, 46 runs (144 to 145 atoms): 35 to 1,113 s each on 4 vCPUs (AMD EPYC, Intel Xeon).", "relaxations with a learned potential, and not DFT, 2 runs (144 atoms): 5 to 8 s each on one shared H100.", "r²SCAN relaxation and single point, in our DFT code, 6 runs (144 to 145 atoms): 101 to 417 s each on 8 vCPUs (AMD EPYC, Intel Xeon).", "single points in HSE06, DD-PBE0, HISS, with the search for lower states, in our DFT code, 3 runs (144 atoms): 433 to 3,506 s each on 16 vCPUs (AMD EPYC, Intel Xeon).", "HSE06 relaxation and single point, in our DFT code, 3 runs (144 to 145 atoms): 22 to 56 s each on one H100.", "HSE06 relaxation and single point, in our DFT code (144 atoms): 380 s on 16 vCPUs (Intel Xeon).", "the molecule O₂ in each method, in our DFT code (2 atoms): 42 s on one H200.", "r²SCAN force constants by finite differences, in our DFT code (145 atoms): 307 s on 8 vCPUs (Intel Xeon).", "single points in HSE06, DD-PBE0, HISS, with the search for lower states, in our DFT code (145 atoms): 34 s on one H100.", "single points in r²SCAN, HSE06, DD-PBE0, HISS, with the search for lower states, in our DFT code (145 atoms): 102 s on one H100.", "single points in HSE06, with the search for lower states, in our DFT code (145 atoms): 30 s on one H100."]}